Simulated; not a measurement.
{"formula": "BaAg2HfF8", "space_group": "P2/m", "property": "large polarons", "method": {"name": "r²SCAN, by Fröhlich's model and Feynman's solution of it, from the band masses, the Born charges and the vibrations at Γ", "program": "dft", "known_error": "In our tests on six simple semiconductors and halides, the electrons' coupling lay within 20% of the value that follows from measurements in five (listed by Devreese, arXiv:cond-mat/0004497) and was half of it in CuCl (whose measured phonon we took from memory), and holes, edges of d or f bands and compounds of Pb, Bi or Po weren't tested."}, "notes": ["Spin–orbit coupling is left out. Where an edge is made of the levels of Hf, other than s levels, it can change that carrier's mass severalfold, and the other values change with the mass.", "Masses are in electron masses, at the polar phonons' energy from each band edge, and α is the Fröhlich coupling. The model leaves out short-range forces, which can trap a carrier whatever its α.", "Here k is in the reciprocal vectors of the cell that is given.", "The remaining notes are on the crystal's structure and ground state.", "r²SCAN puts Cu's and Ag's filled d levels too high, so such a compound's gap is typically 1 to 2 eV too narrow, and can close."], "caution": "Some of these results are doubtful; see the notes after them.", "structure": {"cell": {"a": 4.454, "b": 7.858, "c": 5.586, "beta": 95.83}, "sites": [["Ag", "2i", 0, 0.2472, 0], ["Ba", "1g", 0.5, 0, 0.5], ["Hf", "1h", 0.5, 0.5, 0.5], ["F", "2m", -0.0207, 0, 0.2459], ["F", "2n", 0.1121, 0.5, 0.2834], ["F", "4o", 0.3922, 0.3061, 0.7121]], "relaxed_in": "r²SCAN", "starting_structure": "a calculated one from the Alexandria database"}, "values": {"electron_frohlich_coupling": null, "electron_polaron_binding_meV": null, "electron_polaron_mass_m_e": null, "hole_frohlich_coupling": null, "hole_polaron_binding_meV": null, "hole_polaron_mass_m_e": null, "mean_longitudinal_polar_phonon_meV": null}, "ground_state": {"method": "r²SCAN", "program": "dft", "energy_above_hull_meV_per_atom": 97, "magnetic_order": "none"}, "notes_on_the_results": {"notes": ["A vibration at Γ is imaginary, at 70i cm⁻¹, so the crystal would distort. That vibration's kinetic energy is 79% F and 19% Hf.", "ε∞ is 2.50. What follows is for the undistorted crystal, and leaves out any vibration that stays imaginary with the long wave's own field. By the others, 1/ε∞ − 1/ε₀, as a mean over directions, is 0.299. The longitudinal polar modes that screen most lie between 8 and 65 meV. One mean stands for them only roughly. Of all this, only ε∞ counts as a value.", "Electrons, at Γ: the conductivity mass is 0.59, and α uses ⟨√m⟩² = 0.59. Summed over the polar modes, α is 5.02, and with a mean phonon of 33 meV the length √(ħ/2mω) is 14.1 Å. The polaron is bound by 176 meV, and its mass is 2.3. None of these numbers for the electrons counts as a value, since the crystal would distort.", "Holes, at the zone-boundary point k = (0.5, 0, 0): the conductivity mass is 5.8, and α uses ⟨√m⟩² = 9.0. Summed over the polar modes, α is 21.26, and with a mean phonon of 31 meV the length √(ħ/2mω) is 3.7 Å. The polaron is bound by 1560 meV, and its mass is 120000. With the band's anisotropy, the coupling is taken to add to the polaron's mass as α = 32.56 would in a round band. By direction and band, the masses run from about 2.6 to 320 or more, so one mass stands for them only roughly. The polaron's binding and mass are unsure, since so strongly coupled a carrier may well trap itself and hop, which a large polaron's model doesn't describe. None of these numbers for the holes counts as a value, since the crystal would distort, and since in r²SCAN another valley at a point near k = (0.27, 0, 0.05), or a flat stretch of the band, lies within 0.05 eV of their edge, and the model leaves that out."]}, "run_times": {"this_property": ["r²SCAN DFPT Γ-point phonons, permittivity and Born charges with their ground state (12 atoms, 84 k-points, further k-points of its own for the field's response): 75 s on 16 vCPUs (Intel Xeon).", "r²SCAN single point with band energies, 2 runs (12 atoms, 48 k-points, bands at 105 k-points): 11 s each on 16 vCPUs (Intel Xeon).", "r²SCAN single point with band energies, 2 runs (12 atoms, 48 k-points, bands at 11 k-points): 13 s each on 4 vCPUs (Intel Xeon).", "Together these used 28 vCPU-minutes."]}}